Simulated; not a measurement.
{"formula": "SrPt3Ge2", "space_group": "P6_3/mmc", "property": "electric field gradients and quadrupole couplings", "method": {"name": "r²SCAN", "program": "dft", "known_error": "These runs use's own PAW data, which differ from the ground state's."}, "notes": ["The gradients are for atoms at rest. Vzz is the tensor's principal value of largest size. A coupling is the size of eQVzz/h, for the isotope's tabulated quadrupole moment Q (Stone, IAEA, INDC(NDS)-0833, 2021). A site's number counts its element's sites in the structure's order.", "Spin–orbit coupling is left out, which can move the gradients at and beside Pt. In our tests it moved some heavy elements' by next to nothing, and Bi's in Bi₂Se₃ by over half."], "caution": "Some of these results are doubtful; see the notes after them.", "structure": {"cell": {"a": 4.308, "c": 14.443}, "sites": [["Sr", "2b", 0, 0, 0.25], ["Pt", "2a", 0, 0, 0], ["Pt", "4f", "1/3", "2/3", 0.0891], ["Ge", "4f", "1/3", "2/3", 0.5963]], "relaxed_in": "r²SCAN", "starting_structure": "a calculated one from the Alexandria database"}, "values": {"sites": {"Sr": {"Vzz_1e21_V_per_m2": -2.46, "asymmetry": 0.0, "isotope": "87Sr", "quadrupole_coupling_size_MHz": 18.1, "highest_NQR_line_MHz": 3.02}, "Pt1": {"Vzz_1e21_V_per_m2": 9.92, "asymmetry": 0.0, "Vzz_axis": "along c"}, "Pt2": {"Vzz_1e21_V_per_m2": 6.98, "asymmetry": 0.0, "Vzz_axis": "along c (towards a neighbouring Ge)"}, "Ge": {"Vzz_1e21_V_per_m2": 8.03, "asymmetry": 0.0, "isotope": "73Ge", "quadrupole_coupling_size_MHz": 38.1, "highest_NQR_line_MHz": 6.35}}}, "ground_state": {"method": "r²SCAN", "program": "dft", "energy_above_hull_meV_per_atom": 50, "magnetic_order": "none"}, "notes_on_the_results": {"notes": ["At Pt1, a coarser mesh of k-points changes the gradient by 14%.", "At Pt2, a coarser mesh of k-points changes the gradient by 6%.", "By Löwdin's projections in the DFT code, Pt1's d orbitals hold 9.03 electrons, and dxy + dx²−y² − (dxz + dyz)/2 − dz² is −0.07, with z along the axis of Vzz; Pt2's d orbitals hold 8.97 electrons, and dxy + dx²−y² − (dxz + dyz)/2 − dz² is −0.11, with z along the axis of Vzz. These counts move charge from anions to cations, so they compare only between sites with like neighbours, and to about 0.03 electron. A positive imbalance makes Vzz more positive, but uneven p orbitals, which aren't counted, often outweigh it.", "The gradient at Pt1 and Pt2 is what is left of large parts that cancel.", "At Sr and Ge, a coarser mesh of k-points may change the gradient by up to a quarter, or by 0.04 × 10²¹ V/m² where it is small.", "We haven't compared a gradient at Pt1 and Pt2 with measurement, so the known error doesn't cover it."]}, "run_times": {"this_property": ["r²SCAN single point with electric field gradients (12 atoms, 1,125 k-points): 36 s on 4 vCPUs (Intel Xeon).", "r²SCAN single point with electric field gradients on a coarser k-mesh as a check (12 atoms, 576 k-points): 24 s on 4 vCPUs (Intel Xeon).", "r²SCAN single point (12 atoms, 576 k-points): 52 s on 4 vCPUs (Intel Xeon).", "Together these used 7.5 vCPU-minutes."]}}